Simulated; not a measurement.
{"formula": "Ba2SrRuO6", "space_group": "Fm-3m", "property": "electric field gradients and quadrupole couplings", "method": {"name": "r²SCAN", "program": "dft", "known_error": "In our tests on 74 crystals, none a known magnet or with a U, 83 quadrupole couplings lay typically 10% from the measured ones, but small ones can be far off, and in four salts with nearly degenerate d orbitals Fe's Mössbauer splittings were mostly 1.6 to 3 times too large."}, "notes": ["The gradients are for atoms at rest. Vzz is the tensor's principal value of largest size. A coupling is the size of eQVzz/h, for the isotope's tabulated quadrupole moment Q (Stone, IAEA, INDC(NDS)-0833, 2021).", "The gradients are those of the magnetic state, whose order, uneven filling of the orbitals or slight distortion can give a site a gradient or an asymmetry that the structure's symmetry forbids. Where it makes a site's atoms differ, the largest is given. An NQR line leaves out the hyperfine field of that order, which would split it.", "The remaining notes are on the crystal's structure and ground state.", "Without a U, r²SCAN can turn an insulating oxide or halide with moments into a metal.", "r²SCAN can give a metal moments that are too large, or that the real one lacks, and can choose the wrong order."], "caution": "The crystal's structure or ground state is in some doubt; see the notes after the results.", "values": {"sites": {"Ba": {"Vzz_1e21_V_per_m2": 0.0}, "Sr": {"Vzz_1e21_V_per_m2": 0.0}, "Ru": {"Vzz_1e21_V_per_m2": 0.0}, "O": {"Vzz_1e21_V_per_m2": 2.96, "asymmetry": 0.0, "Vzz_axis": "along ⟨100⟩ (towards a neighbouring Ru)", "isotope": "17O", "quadrupole_coupling_size_MHz": 1.83, "highest_NQR_line_MHz": 0.55}}}, "structure": {"cell": {"a": 8.546}, "sites": [["Ba", "8c", 0.25, 0.25, 0.25], ["Sr", "4a", 0, 0, 0], ["Ru", "4b", 0.5, 0.5, 0.5], ["O", "24e", 0.2767, 0, 0]], "relaxed_in": "r²SCAN", "starting_structure": "a calculated one from the Alexandria database"}, "ground_state": {"method": "r²SCAN", "program": "dft", "energy_above_hull_meV_per_atom": 14, "magnetic_order": "ferromagnetic"}, "notes_on_the_results": {"notes": ["Among the atoms of O, Vzz lies along 3 different directions.", "By Löwdin's projections, O's p orbital along the axis of Vzz holds 1.58 electrons, and the two across it 1.66 each on average. These counts move charge from anions to cations, so they compare only between sites with like neighbours, and to about 0.03 electron. In our tests an imbalance of under 0.2 electron followed the gradient poorly.", "The remaining notes are on the crystal's structure and ground state.", "Another structure of this formula, one built by analogy with a form of Ba₂SrOsO₆, in space group I4/m, lies 12 meV per atom below the crystal.", "The Ru ions lie on a symmetry axis and, by a rough count from the net moment, may have their d level partly filled. Uniform strains that split it led to no clearly lower state, but no run started from a Jahn–Teller distortion that alternates from ion to ion. So r²SCAN could have missed a gap that needs such a distortion, or an order of the orbitals or charges.", "The ground state leaves out spin–orbit coupling, which is strong on Ru, and can change or remove the moments, and with them the order and any gap."]}, "run_times": {"this_property": ["r²SCAN single point with electric field gradients, 2 runs (10 atoms, spin-polarised): 14 s (11×11×11 k-mesh) and 20 s (14×14×14 k-mesh) on 16 vCPUs.", "r²SCAN single point (10 atoms, 8×8×8 k-mesh, spin-polarised): 43 s on 4 vCPUs (Intel Xeon).", "Together these used 12 vCPU-minutes."]}}